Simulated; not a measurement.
{"material": "amorphous SiO₂/largely crystalline HfO₂ with an oxide layer of 75% Mg and 25% Ca", "family": "dipole layers between amorphous silica and largely crystalline hafnia", "design": {"dopant": "Mg", "codopant": "Ca", "share": 25}, "added_cations_1e14_per_cm2": {"Ca": 1.81, "Mg": 5.44}, "method": "Learned potentials made this structure. NEP89 quenched the two films, and PET-MAD relaxed them, and then, with every mass set to 25 u, melted the middle of the stack at 5000 K, held it at 3200 K for 4.5 ps, cooled it to 1400 K in 9 ps and then to 100 K, and relaxed it. r²SCAN at 500 eV (PAW, Γ point, dipole correction) then relaxed it for up to 12 steps, towards 0.12 eV/Å. Atoms tagged 0 stayed where the potentials put them, and those tagged 2 moved as one body. The undoped stacks' and crystalline oxides' values were calculated beforehand in the DFT code, with the same PAW files. A threshold shift is the vacuum step of a blank, which is the same stack with a layer of HfO₂, less this stack's.", "check_against_measurements": "This method missed its check: for six elements, differences between mean shifts were 0.32 V off, where 0.25 was allowed and predicting no change gives 0.44. That supports a large change's direction, and not its size. The other quantities are unchecked. No measured shift was compared for Ca.", "limits": "There is no silicon channel, gate metal or fixed charge, and the layer was put at the interface by hand. The potentials have no explicit long-range electrostatics. PET-MAD's energies favour large dipoles more than r²SCAN's do, so it probably exaggerates differences between layers. The slab's free faces can set its gap. The melt's height is fixed by an assumed volume for each oxide, which the added thickness mostly repeats.", "note": "This is one small glass. Its step scatters from glass to glass by 0.6 to 1.2 V, depending on the layer, so only the mean of many is a prediction. A state's shares are as the DFT code divides it among the atoms, and another division would give other shares.", "zero_of_the_shifts": "The blank only adds HfO₂ to HfO₂, which should shift nothing, yet its vacuum step lies 0.26 ± 0.05 V from that of the stack with no layer, for an unknown cause. So the zero of these shifts is unsure by about that much, and those from the blank were mostly more negative than the measured ones.", "threshold_shift_of_all_cells_V": {"mean": -0.391, "standard_error": 0.074, "cells": 128, "mean_from_the_stack_with_no_layer": -0.126}, "r2SCAN": {"vacuum_step_hafnia_less_silica_eV": -0.354, "slab_gap_eV": 3.81, "highest_filled_state_shares": {"Si": 0.0, "O": 0.94, "Hf": 0.04, "Mg": 0.0, "Ca": 0.02}, "lowest_empty_state_shares": {"Si": 0.15, "O": 0.62, "Hf": 0.02, "Mg": 0.16, "Ca": 0.05}, "threshold_shift_V": -0.893, "largest_force_left_eV_per_angstrom": 0.123, "dopants": {"Ca": {"effective_coordination_number": 4.25, "oxygen_bond_angstrom": 2.356, "share_of_its_oxygens_on_Si": 0.78, "share_of_its_oxygens_on_Hf": 0.33}, "Mg": {"effective_coordination_number": 4.08, "oxygen_bond_angstrom": 2.015, "share_of_its_oxygens_on_Si": 0.73, "share_of_its_oxygens_on_Hf": 0.41}}, "Si_O_Si_bridges": 37, "oxygens_on_one_Si": 22, "O_O_bonds": 0}, "structure_from_the_learned_potentials": {"cell_angstrom": [10.5, 10.5, 28.0], "elements": "Si O O O O O O Si O Si O O Si O Si Si O O O O O O O Si O Si Si Si O Si O O Si O Si O O O Si Si O O O O O O Si Si O O O O O O Si Si O O O O O Si Si O O O O Si O Si O Si Hf O O Hf O O Hf Hf Hf O O Hf O O Hf O O O O O O Hf Hf O O Hf O O O O O O O O Hf O O Hf O O Hf Hf O O Hf O O O O O O Hf O Hf O O O Hf O O O Hf Hf Hf Hf O O O O O Hf Hf O Mg Mg O Mg Ca Ca O Mg Mg O O O O Mg O", "tags": "1110101010101110100110010101011000111110100101100001110011010011010000012111122211122211212122121112111211122212212212112221211112122121212122221111111111111111", "positions_angstrom": [[1.25, 5.182, 15.266], [2.181, 9.165, 11.821], [0.497, 6.413, 14.586], [4.388, 4.452, 6.057], [10.466, 8.949, 13.374], [7.135, 4.186, 5.989], [1.857, 2.483, 11.704], [8.097, 5.47, 6.365], [3.761, 4.128, 10.879], [2.338, 1.19, 5.801], [6.553, 1.254, 9.774], [5.652, 2.505, 7.434], [5.455, 7.775, 9.662], [7.523, 6.57, 9.788], [7.123, 6.054, 15.296], [0.326, 8.301, 8.426], [8.531, 7.83, 11.979], [5.387, 7.601, 8.034], [7.51, 8.94, 6.968], [3.977, 6.218, 17.471], [8.051, 5.257, 14.221], [2.685, 3.723, 7.769], [7.8, 0.941, 7.558], [0.514, 1.958, 10.925], [9.202, 10.196, 5.412], [3.368, 2.577, 11.091], [0.176, 9.542, 5.744], [3.452, 7.634, 18.132], [9.549, 5.746, 5.664], [0.921, 9.966, 12.484], [9.596, 2.614, 11.174], [5.148, 8.707, 5.772], [6.307, 1.23, 8.206], [0.181, 9.492, 7.358], [2.639, 8.287, 10.554], [10.136, 7.608, 19.025], [9.494, 8.291, 9.437], [4.21, 8.8, 10.193], [7.361, 5.109, 9.12], [5.132, 10.328, 6.029], [0.672, 3.71, 14.882], [1.743, 5.409, 5.829], [5.978, 4.854, 8.27], [0.864, 2.313, 9.349], [0.517, 6.892, 7.636], [3.411, 1.923, 9.585], [3.91, 5.702, 11.311], [0.481, 6.482, 6.062], [0.49, 7.967, 5.276], [2.345, 2.781, 5.343], [3.814, 0.568, 5.483], [6.72, 8.766, 10.2], [1.66, 8.568, 9.304], [0.312, 0.342, 11.239], [2.765, 4.144, 6.198], [6.256, 7.944, 6.704], [7.552, 3.987, 10.211], [5.122, 6.398, 10.443], [8.501, 5.274, 7.94], [4.333, 1.547, 11.906], [6.557, 0.323, 5.366], [7.849, 10.387, 6.297], [5.279, 1.445, 13.334], [5.573, 6.108, 14.917], [1.267, 0.123, 5.171], [5.84, 2.944, 13.529], [5.297, 0.058, 7.654], [2.272, 2.344, 8.514], [1.971, 1.234, 7.384], [5.749, 4.013, 6.88], [7.004, 6.656, 6.085], [8.226, 7.882, 10.429], [10.093, 2.259, 22.393], [2.906, 5.107, 15.136], [4.789, 4.029, 18.616], [0.475, 5.688, 18.759], [9.36, 0.157, 15.639], [3.695, 4.008, 22.82], [2.253, 7.507, 21.298], [4.844, 5.756, 22.386], [3.194, 4.27, 17.301], [7.394, 7.204, 19.028], [4.891, 7.898, 18.82], [10.091, 5.758, 22.402], [6.093, 5.757, 20.801], [6.135, 0.506, 22.768], [0.792, 2.172, 18.672], [2.021, 4.126, 19.158], [8.944, 7.51, 22.829], [9.974, 3.886, 19.023], [8.947, 0.515, 22.828], [1.984, 0.511, 19.208], [8.944, 4.007, 22.824], [4.842, 9.254, 22.392], [0.956, 9.255, 18.608], [0.843, 9.252, 20.817], [7.555, 9.355, 17.405], [3.568, 1.191, 16.354], [10.072, 0.356, 18.597], [0.886, 4.01, 22.766], [7.258, 4.085, 19.148], [2.802, 8.374, 14.695], [4.809, 0.778, 17.891], [3.371, 9.255, 21.004], [7.276, 2.317, 17.162], [1.646, 0.419, 16.119], [0.11, 1.777, 15.017], [8.622, 2.26, 21.004], [0.887, 0.508, 22.767], [7.508, 7.509, 21.295], [4.424, 0.851, 14.566], [3.695, 7.506, 22.819], [10.094, 9.258, 22.404], [5.867, 5.883, 18.651], [8.621, 9.261, 21.017], [3.367, 5.757, 21.003], [8.506, 0.62, 17.385], [0.85, 2.257, 20.811], [1.369, 5.329, 16.951], [7.211, 0.688, 19.202], [0.841, 5.761, 20.815], [3.374, 2.256, 21.01], [6.136, 4.013, 22.767], [5.925, 2.272, 18.679], [3.696, 0.505, 22.823], [8.736, 7.688, 17.474], [2.195, 2.488, 17.269], [8.03, 7.438, 15.44], [4.314, 3.078, 16.083], [7.509, 0.51, 21.3], [2.174, 7.313, 19.152], [8.62, 5.76, 21.014], [6.135, 7.503, 22.763], [8.548, 3.965, 17.588], [7.506, 4.01, 21.295], [1.194, 9.169, 15.212], [4.842, 2.257, 22.399], [9.429, 5.75, 17.354], [6.096, 2.263, 20.816], [4.127, 5.694, 12.866], [0.885, 7.509, 22.776], [6.096, 9.253, 20.81], [2.257, 4.006, 21.294], [2.258, 0.506, 21.296], [1.276, 0.455, 13.717], [3.806, 6.817, 14.442], [4.683, 4.311, 14.407], [6.361, 0.356, 12.76], [5.623, 10.455, 10.968], [8.368, 10.206, 13.67], [8.035, 3.52, 12.814], [0.045, 8.592, 16.828], [8.254, 2.28, 9.901], [6.071, 9.493, 18.784], [9.153, 1.859, 13.758], [9.866, 2.401, 16.981], [6.987, 5.403, 16.874], [2.744, 8.884, 17.403], [9.32, 6.967, 13.739], [2.66, 6.694, 10.864]]}, "structure_after_r2SCAN": {"cell_angstrom": [10.5, 10.5, 28.0], "elements": "Si O O O O O O Si O Si O O Si O Si Si O O O O O O O Si O Si Si Si O Si O O Si O Si O O O Si Si O O O O O O Si Si O O O O O O Si Si O O O O O Si Si O O O O Si O Si O Si Hf O O Hf O O Hf Hf Hf O O Hf O O Hf O O O O O O Hf Hf O O Hf O O O O O O O O Hf O O Hf O O Hf Hf O O Hf O O O O O O Hf O Hf O O O Hf O O O Hf Hf Hf Hf O O O O O Hf Hf O Mg Mg O Mg Ca Ca O Mg Mg O O O O Mg O", "tags": "1110101010101110100110010101011000111110100101100001110011010011010000012111122211122211212122121112111211122212212212112221211112122121212122221111111111111111", "positions_angstrom": [[1.866, 5.677, 15.002], [2.276, 9.494, 11.586], [1.223, 6.887, 14.197], [4.388, 4.452, 6.057], [10.653, 9.338, 13.267], [7.135, 4.186, 5.989], [1.76, 2.755, 11.629], [8.097, 5.47, 6.365], [3.669, 4.332, 10.808], [2.338, 1.19, 5.801], [6.435, 1.286, 9.791], [5.652, 2.505, 7.434], [5.636, 7.794, 9.649], [7.398, 6.811, 9.523], [7.663, 6.764, 15.067], [0.326, 8.301, 8.426], [8.777, 7.536, 11.851], [5.387, 7.601, 8.034], [7.51, 8.94, 6.968], [4.495, 7.108, 17.057], [8.753, 5.709, 14.469], [2.685, 3.723, 7.769], [7.8, 0.941, 7.558], [0.432, 2.224, 10.808], [9.202, 10.196, 5.412], [3.311, 2.793, 11.106], [0.176, 9.542, 5.744], [4.055, 8.541, 17.722], [9.549, 5.746, 5.664], [1.05, 10.291, 12.302], [9.534, 2.912, 11.054], [5.148, 8.707, 5.772], [6.307, 1.23, 8.206], [0.181, 9.492, 7.358], [2.748, 8.443, 10.46], [10.664, 8.559, 18.742], [9.526, 8.345, 9.415], [4.355, 8.874, 10.158], [7.331, 5.215, 9.1], [5.132, 10.328, 6.029], [1.284, 4.237, 14.549], [1.743, 5.409, 5.829], [5.978, 4.854, 8.27], [0.838, 2.458, 9.253], [0.517, 6.892, 7.636], [3.366, 1.992, 9.663], [3.959, 5.856, 11.284], [0.481, 6.482, 6.062], [0.49, 7.967, 5.276], [2.345, 2.781, 5.343], [3.814, 0.568, 5.483], [6.831, 8.853, 10.337], [1.72, 8.575, 9.222], [0.252, 0.616, 11.156], [2.765, 4.144, 6.198], [6.256, 7.944, 6.704], [7.471, 4.323, 10.387], [5.179, 6.45, 10.397], [8.501, 5.274, 7.94], [4.35, 1.97, 12.042], [6.557, 0.323, 5.366], [7.849, 10.387, 6.297], [5.518, 1.896, 13.269], [6.202, 6.618, 14.434], [1.267, 0.123, 5.171], [6.27, 3.332, 13.338], [5.297, 0.058, 7.654], [2.272, 2.344, 8.514], [1.971, 1.234, 7.384], [5.749, 4.013, 6.88], [7.004, 6.656, 6.085], [8.297, 7.901, 10.401], [10.729, 3.192, 22.028], [3.544, 5.512, 15.067], [5.346, 5.047, 18.534], [1.005, 6.609, 18.408], [9.927, 0.808, 15.527], [4.331, 4.941, 22.454], [2.889, 8.439, 20.933], [5.48, 6.689, 22.021], [3.794, 5.075, 17.168], [7.991, 8.142, 18.714], [5.47, 8.782, 18.46], [10.727, 6.691, 22.036], [6.729, 6.69, 20.436], [6.771, 1.439, 22.402], [1.295, 3.078, 18.334], [2.576, 5.022, 18.842], [9.579, 8.442, 22.463], [10.538, 4.797, 18.61], [9.583, 1.448, 22.463], [2.631, 1.415, 18.759], [9.58, 4.94, 22.458], [5.478, 10.186, 22.026], [1.514, 10.169, 18.264], [1.479, 10.184, 20.451], [8.052, 10.25, 17.027], [3.994, 1.784, 16.507], [10.648, 1.223, 18.329], [1.522, 4.943, 22.401], [7.874, 4.957, 18.758], [3.456, 8.898, 14.365], [5.409, 1.484, 17.901], [4.007, 10.188, 20.639], [7.835, 3.213, 16.758], [2.102, 1.123, 15.879], [0.618, 2.338, 14.746], [9.258, 3.192, 20.639], [1.523, 1.441, 22.401], [8.144, 8.441, 20.929], [4.782, 1.521, 14.658], [4.331, 8.439, 22.453], [10.73, 10.19, 22.038], [6.42, 6.825, 18.383], [9.257, 10.193, 20.652], [4.003, 6.69, 20.638], [9.03, 1.538, 17.159], [1.486, 3.19, 20.445], [1.862, 6.012, 16.646], [7.83, 1.643, 18.844], [1.477, 6.694, 20.449], [4.01, 3.188, 20.644], [6.772, 4.946, 22.401], [6.433, 3.245, 18.234], [4.332, 1.437, 22.457], [9.285, 8.612, 17.18], [2.707, 3.326, 16.942], [8.49, 8.203, 15.05], [5.122, 3.652, 16.407], [8.145, 1.442, 20.935], [2.758, 8.278, 18.729], [9.256, 6.692, 20.648], [6.771, 8.436, 22.397], [9.101, 4.868, 17.159], [8.142, 4.942, 20.929], [1.92, 9.798, 14.976], [5.478, 3.189, 22.034], [9.937, 6.699, 17.04], [6.732, 3.196, 20.451], [4.362, 5.869, 12.795], [1.521, 8.442, 22.411], [6.732, 10.185, 20.444], [2.893, 4.939, 20.928], [2.894, 1.438, 20.93], [1.626, 0.79, 13.457], [4.33, 7.243, 14.226], [5.256, 4.748, 14.267], [6.52, 0.729, 12.68], [5.671, 10.442, 11.047], [8.614, 10.654, 13.913], [8.486, 4.148, 12.85], [0.736, 9.239, 16.519], [7.793, 2.463, 10.48], [6.61, 10.442, 18.47], [9.542, 2.386, 13.628], [10.404, 3.204, 16.661], [7.43, 6.335, 16.654], [3.441, 9.85, 16.967], [9.946, 7.444, 13.57], [2.728, 6.897, 10.941]]}, "run_times": ["melt and quench of 2 cells with the learned potential PET-MAD, 64 runs (160 atoms): 2,763 to 6,867 s each on 4 vCPUs (AMD EPYC).", "r²SCAN relaxation, 128 runs (160 atoms): 96 to 1,149 s each on 16 vCPUs (AMD EPYC, Intel Xeon).", "HSE06 single point, 4 runs (160 atoms): 396 to 776 s each on 16 vCPUs (AMD EPYC, Intel Xeon)."]}